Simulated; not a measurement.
{"formula": "LaAg10Al2", "space_group": "Fmmm", "property": "orbital make-up of the electronic states", "method": {"name": "r²SCAN, with Löwdin's projections of the states", "program": "our DFT code", "known_error": "In our tests on 61 crystals, our DFT code and VASP agreed within 0.05 eV on a centre and 1 point on a share nine times in ten, but another choice of orbitals often changes a share by 10 to 60% of itself, and typically moves a centre by 0.1 eV, or by 0.3 for an early metal's d and 0.7 for a metal's p."}, "notes": ["Our DFT code projects the states on free atoms' orbitals, made orthogonal by Löwdin's method, and our own script averages over energy, so counts and shares are approximate.", "A shell's centre is the mean energy of the middle 80% of its filled states, over all its element's atoms, and its marks are the means around their 10% and 90% points. Its count includes its share of the bonds, so a formally empty shell has one too.", "Energies are from the Fermi level, and states are counted down to −12 eV, or −17 for La 5d and Al 3p. A shell may have gaps between its marks, so its centre is a mean and needn't be a level. Weight in a distant band can pull a mark far out, and the centre too.", "Densities of states are of both spins, and are converged to about 5%, except beside narrow peaks and in dips. Those at the Fermi level are averaged over about 0.1 eV, so beside a steep edge they take in its tail.", "The d shell of La is wide enough to take in part of the neighbours' states, so its weight in the filled states and at the Fermi level can be too high.", "The f shell of La is empty in the free atom, so its count is mixed in from other states, and its weight in the filled states and at the Fermi level depends much on the projection."], "caution": "Some of these results are doubtful; see the notes after them.", "structure": {"cell": {"a": 5.406, "b": 13.357, "c": 13.434}, "sites": [["La", "4a", 0, 0, 0], ["Ag", "8e", 0.25, 0.25, 0], ["Ag", "16m", 0, 0.1071, 0.3876], ["Ag", "16m", 0, 0.1714, 0.1781], ["Al", "8d", 0.25, 0, 0.25]], "relaxed_in": "r²SCAN", "starting_structure": "a calculated one from the Alexandria database"}, "values": {"filled_shells": {"La 5d": {"electrons_per_atom": 2.2, "centre_eV": -2.44, "lower_mark_eV": -6.0, "upper_mark_eV": -0.2}, "La 4f": {"electrons_per_atom": 0.2, "centre_eV": -2.2, "lower_mark_eV": -5.7, "upper_mark_eV": -0.2}, "Ag 4d": {"electrons_per_atom": 9.8, "centre_eV": -5.09, "lower_mark_eV": -6.3, "upper_mark_eV": -3.8}, "Al 3p": {"electrons_per_atom": 2.6, "centre_eV": -3.61, "lower_mark_eV": -7.1, "upper_mark_eV": -0.7}}, "states_at_the_fermi_level_per_eV_per_atom": 0.41, "mean_states_per_eV_per_atom_in_ranges_from_the_fermi_level": {"−1.5 to 0 eV": 0.31, "−0.3 to 0 eV": 0.35, "0 to 0.3 eV": 0.43, "0 to 1.5 eV": 0.41}, "shares_at_the_fermi_level_percent": {"La 5d": 25, "Al 3p": 18, "Ag 4d": 11, "La 4f": 2, "the rest": 45}, "states_at_the_fermi_level_per_eV_per_atom_of_its_element": {"La 5d": 1.34, "La 4f": 0.098, "Ag 4d": 0.057, "Al 3p": 0.47}}, "ground_state": {"method": "r²SCAN", "program": "our DFT code", "energy_above_hull_meV_per_atom": 34, "magnetic_order": "none"}, "notes_on_the_results": {"notes": ["Within 1.5 eV of the Fermi level the density of states, per eV and atom and averaged over about 0.1 eV, is highest (0.64) at the upper end of that range. Within 1.5 eV of the Fermi level it is lowest (0.27) at −0.55 eV.", "The rest of the states lies in shells that aren't named, such as most elements' outer s, or in no orbital, as between the atoms. At the Fermi level it is so large that the named shells are a poor description. Most metals' empty p shells aren't projected on, so their neighbours' counts and shares take in part of that weight."]}, "run_times": {"this_property": ["Our DFT code, r²SCAN single point with density of states (13 atoms, 8×8×8 k-mesh, 14×14×14 k-mesh for the density of states): 68 s on 16 vCPUs (AMD EPYC)."]}}